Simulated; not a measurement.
{"formula": "CaLa4Si3O13", "space_group": "P6_3", "property": "surface energy and band edges", "of": {"face": "(1 1 -2 1)", "terminations": ["O (out of LaO2), with La at 1.04 Å, 2 La (out of CaLa3O) at 1.19 Å, O (out of LaO) at 1.34 Å, 2 O at 1.53 Å, 3 O (out of 4 O) at 1.98 Å and La at 2.26 Å beneath it as cut", "O (out of 4 O), with La (out of LaO) at 0.70 Å, CaLaO (out of CaLa3O) at 0.85 Å, O at 1.27 Å, O at 1.41 Å, O at 1.50 Å, O at 1.60 Å, LaO (out of LaO2) at 1.89 Å and Si at 2.10 Å beneath it as cut"]}, "method": {"name": "r²SCAN on a slab", "program": "dft"}, "notes": ["The cut isn't flat, but goes round some atoms.", "The slab's two sides differ, so its energy and stress are their means, and any pair of numbers is in the order of the terminations.", "The slab is bare and stoichiometric. A learned potential (PET-OMat) chose its cut.", "The remaining notes are on the crystal's structure and ground state.", "The gap in r²SCAN is typically 20 to 30% too narrow, by our tests."], "caution": "Some of these results are doubtful; see the notes after them.", "structure": {"cell": {"a": 9.653, "c": 7.143}, "sites": [["Ca", "2b", "1/3", "2/3", 0.0074], ["La", "2b", "1/3", "2/3", 0.5063], ["La", "6c", 0.0141, 0.769, 0.2539], ["Si", "6c", 0.0301, 0.6268, 0.7524], ["O", "2a", 0, 0, 0.212], ["O", "6c", 0.0713, 0.7541, 0.9237], ["O", "6c", 0.1023, 0.7379, 0.5648], ["O", "6c", 0.1285, 0.5314, 0.7724], ["O", "6c", 0.1619, 0.4906, 0.2421]], "relaxed_in": "r²SCAN", "starting_structure": "a calculated one from the Materials Project", "slab": {"atoms": 210, "thickness_A": 20.0, "surface_cell": {"a": 12.01, "b": 12.01, "gamma": 88.2}}}, "values": {"mean_surface_energy_J_per_m2": null, "ionisation_energy_eV": null, "electron_affinity_eV": null}, "ground_state": {"method": "r²SCAN", "program": "dft", "energy_above_hull_meV_per_atom": 0, "magnetic_order": "none"}, "notes_on_the_results": {"notes": ["As cut, the slab has an electric field inside, from a polar cut or from charge that passes between its sides, and it wasn't relaxed. Another termination of this face needn't have one. Such a field tilts a slab's levels, and makes its energy depend on its thickness. So its figures are unreliable, and none is given as a value.", "The cut breaks 16.0 La–O (2.32 to 2.77 Å) and 3.5 Ca–O (2.37 to 2.42 Å) bonds per nm², besides 1.4 Ca–O (3.10 Å) contacts, for the two new faces together."], "on_the_method": {"known_error": "None applies, since it gives no value."}}, "run_times": {"this_property": ["The learned potential PET-OMat, first guess at the structure, which DFT may not use (42 atoms): 11 s on 4 vCPUs (AMD EPYC).", "The learned potential PET-OMat, screening and relaxations of candidate slabs, 6 runs: from 2.8 min (at most 128 atoms, 1 face) to 14 min (at most 200 atoms, 6 faces) on 16 vCPUs, summing to 40 min.", "r²SCAN single point, 8 runs: from 16 s (84 atoms, 4 k-points, cell with vacuum) to 5.0 min (42 atoms, 448 k-points) on 16 vCPUs, summing to 17 min.", "r²SCAN single point, 3 runs (42 atoms): from 29 s (30 k-points) to 40 s (28 k-points) on 4 vCPUs, summing to 1.7 min.", "r²SCAN single point (210 atoms, 32 k-points, cell with vacuum): 9.2 min on 32 vCPUs (AMD EPYC).", "r²SCAN single point, 2 runs (42 atoms): 33 s (36 k-points) and 49 s (30 k-points) on 4 vCPUs (Intel Xeon).", "r²SCAN relaxation in a fixed cell, 2 runs (6 k-points, cell with vacuum): 37 s (84 atoms, 6 steps) and 4.1 min (126 atoms, 7 steps) on 16 vCPUs.", "r²SCAN single point with band energies (126 atoms, 9 k-points, bands at 14 k-points, cell with vacuum): 3.1 min on 16 vCPUs (AMD EPYC).", "r²SCAN single point with band energies, 2 runs (42 atoms, bands at 1 k-point): 15 s (12 k-points) and 23 s (3×3×3 k-mesh) on 4 vCPUs (AMD EPYC).", "HSE06 single point with band energies (42 atoms, 12 k-points, bands at 1 k-point): 32 s on 16 vCPUs (AMD EPYC).", "HSE06 single point (84 atoms, 4 k-points, cell with vacuum): 89 s on 16 vCPUs (AMD EPYC).", "Together these used 23 vCPU-hours.", "These runs were for 5 cuts of its faces together."]}}